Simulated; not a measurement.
{"formula": "HfTiZn4", "space_group": "F-43m", "property": "orbital make-up of the electronic states", "method": {"name": "r²SCAN, with Löwdin's projections of the states", "program": "our DFT code", "known_error": "In our tests on 61 crystals, our DFT code and VASP agreed within 0.05 eV on a centre and 1 point on a share nine times in ten, but another choice of orbitals often changes a share by 10 to 60% of itself, and typically moves a centre by 0.1 eV, or by 0.3 for an early metal's d and 0.7 for a metal's p."}, "notes": ["Our DFT code projects the states on free atoms' orbitals, made orthogonal by Löwdin's method, and our own script averages over energy, so counts and shares are approximate.", "A shell's centre is the mean energy of the middle 80% of its filled states, over all its element's atoms, and its marks are the means around their 10% and 90% points. Its count includes its share of the bonds, so a formally empty shell has one too.", "In our tests against measurement (in arXiv:1505.05245 and arXiv:2007.11150), r²SCAN put the d states of Zn and Cd 1.6 to 3.2 eV too high.", "Energies are from the Fermi level, and states are counted down to −17 eV. A shell may have gaps between its marks, so its centre is a mean and needn't be a level. Weight in a distant band can pull a mark far out, and the centre too.", "Densities of states are of both spins, and are converged to about 5%, except beside narrow peaks and in dips. Those at the Fermi level are averaged over about 0.1 eV, so beside a steep edge they take in its tail.", "The rest of the states lies in shells that aren't named, such as most elements' outer s, or in no orbital, as between the atoms. Most metals' empty p shells aren't projected on, so their neighbours' counts and shares take in part of that weight.", "These states are calculated without spin–orbit coupling, which would split Hf 5d.", "The remaining notes are on the crystal's structure and ground state.", "r²SCAN can give a metal moments that are too large, or that the real one lacks, and can choose the wrong order."], "values": {"filled_shells": {"Hf 5d": {"electrons_per_atom": 3.7, "centre_eV": -1.99, "lower_mark_eV": -6.2, "upper_mark_eV": -0.5}, "Ti 3d": {"electrons_per_atom": 3.1, "centre_eV": -1.23, "lower_mark_eV": -4.1, "upper_mark_eV": -0.3}, "Zn 3d": {"electrons_per_atom": 9.9, "centre_eV": -7.56, "lower_mark_eV": -8.2, "upper_mark_eV": -7.0}}, "states_at_the_fermi_level_per_eV_per_atom": 0.38, "mean_states_per_eV_per_atom_in_ranges_from_the_fermi_level": {"−1.5 to 0 eV": 0.65, "−0.3 to 0 eV": 0.39, "0 to 0.3 eV": 0.37, "0 to 1.5 eV": 0.45}, "shares_at_the_fermi_level_percent": {"Ti 3d": 42, "Hf 5d": 23, "Zn 3d": 2, "the rest": 34}, "states_at_the_fermi_level_per_eV_per_atom_of_its_element": {"Hf 5d": 0.52, "Ti 3d": 0.95, "Zn 3d": 0.012}}, "structure": {"cell": {"a": 7.186}, "sites": [["Hf", "4a", 0, 0, 0], ["Ti", "4c", 0.25, 0.25, 0.25], ["Zn", "16e", 0.6249, 0.6249, 0.6249]], "relaxed_in": "r²SCAN", "starting_structure": "a calculated one from the Alexandria database"}, "ground_state": {"method": "r²SCAN", "program": "our DFT code", "energy_above_hull_meV_per_atom": 0, "magnetic_order": "ferromagnetic"}, "notes_on_the_results": {"notes": ["Within 1.5 eV of the Fermi level the density of states, per eV and atom and averaged over about 0.1 eV, is highest (1.21) at −0.95 eV. It stays above half of that from −1.33 to −0.63 eV. Within 1.5 eV of the Fermi level it is lowest (0.23) at +1.05 eV."]}, "run_times": {"this_property": ["Our DFT code, r²SCAN single point with density of states (6 atoms, 9×9×9 k-mesh, 16×16×16 k-mesh for the density of states, spin-polarised): 76 s on 4 vCPUs (AMD EPYC)."]}}